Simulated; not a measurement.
{"formula": "Na2AgPdBr6", "space_group": "P1", "property": "band gap", "method": {"name": "HSE06, without phonons or spin–orbit coupling", "program": "dft", "known_error": "In our tests HSE06 and r²SCAN disagreed on which magnets are half-metals, as on Co₂MnSi and Co₂FeSi, and we have no test of one spin's gap against measurement."}, "notes": ["HSE06 exaggerates a metal's splitting of the spins, and can make a half-metal of one that really has no such gap, or no moments.", "The calculation keeps the crystal's symmetry, so it could miss a gap that needs orbitals or charges to order, or atoms to pair.", "Spin–orbit coupling, which is left out, can open a gap in a partly filled 4d or 5d shell.", "The remaining notes are on the crystal's structure and ground state.", "Without a U, r²SCAN+rVV10 can turn an insulating oxide or halide with moments into a metal.", "r²SCAN+rVV10 can give a metal moments that are too large, or that the real one lacks, and can choose the wrong order."], "caution": "The crystal's structure or ground state is in some doubt; see the notes after the results.", "values": {"band_gap_eV": 0.0, "gap_of_one_spin_eV": 1.27, "sizes_of_the_largest_moments_within_atomic_spheres_μB": {"Pd": 0.6, "Br": 0.1}}, "structure": {"cell": {"a": 7.028, "b": 7.064, "c": 7.304, "alpha": 61.89, "beta": 61.54, "gamma": 60.67}, "sites": [["Na", "1a", 0, 0, 0], ["Na", "1a", 0.4884, 0.4923, 0.5205], ["Ag", "1a", 0.1965, 0.1955, 0.4067], ["Pd", "1a", 0.6926, 0.6928, 0.9159], ["Br", "1a", 0.0425, 0.8222, 0.6777], ["Br", "1a", 0.3383, 0.5707, 0.1598], ["Br", "1a", 0.4474, 0.0485, 0.6705], ["Br", "1a", 0.5705, 0.9217, 0.1637], ["Br", "1a", 0.8216, 0.4512, 0.6778], ["Br", "1a", 0.9259, 0.3349, 0.1695]], "relaxed_in": "r²SCAN+rVV10", "starting_structure": "a calculated one from the Alexandria database"}, "ground_state": {"method": "r²SCAN+rVV10", "program": "dft", "energy_above_hull_meV_per_atom": 35, "band_gap_eV": 0.0, "magnetic_order": "ferromagnetic", "kind_of_order_is_decided_in_this_method": false}, "notes_on_the_results": {"notes": ["It is a half-metal in HSE06: the minority spin has a gap of 1.27 eV, with the Fermi level about 1.0 eV above the gap's lower edge.", "In r²SCAN+rVV10 it is a half-metal too.", "The remaining notes are on the crystal's structure and ground state.", "The magnetic order is undecided, since the lowest states are too close to rank with confidence."]}, "run_times": {"this_property": ["HSE06 single point with band energies, 2 runs (10 atoms, 60 k-points, bands at 12 k-points, spin-polarised): 40 s each on 16 vCPUs (AMD EPYC).", "PBEsol+U single point, 6 runs (10 atoms, 12 k-points, spin-polarised): 13 to 17 s each on 4 vCPUs (Intel Xeon), summing to 88 s.", "PBEsol+U search for the lowest filling of the orbitals (10 atoms, 12 k-points, spin-polarised, light settings): 15 s on 4 vCPUs (Intel Xeon).", "Together these used 28 vCPU-minutes."]}}